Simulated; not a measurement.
{"formula": "Sc2Fe3Ge", "space_group": "P6_3/mmc", "property": "orbital make-up of the electronic states", "method": {"name": "r²SCAN, with Löwdin's projections of the states", "program": "our DFT code", "known_error": "In our tests on 61 crystals, our DFT code and VASP agreed within 0.05 eV on a centre and 1 point on a share nine times in ten, but another choice of orbitals often changes a share by 10 to 60% of itself, and typically moves a centre by 0.1 eV, or by 0.3 for an early metal's d and 0.7 for a metal's p."}, "notes": ["Our DFT code projects the states on free atoms' orbitals, made orthogonal by Löwdin's method, and our own script averages over energy, so counts and shares are approximate.", "A shell's centre is the mean energy of the middle 80% of its filled states, over all its element's atoms, and its marks are the means around their 10% and 90% points. Its count includes its share of the bonds, so a formally empty shell has one too.", "Energies are from the Fermi level, and states are counted down to −12 eV, or −17 for Sc 3d, Ge 4s and Ge 4p. A shell may have gaps between its marks, so its centre is a mean and needn't be a level. Weight in a distant band can pull a mark far out, and the centre too.", "Densities of states are of both spins, and are converged to about 5%, except beside narrow peaks and in dips. Those at the Fermi level are averaged over about 0.1 eV, so beside a steep edge they take in its tail.", "The rest of the states lies in shells that aren't named, such as most elements' outer s, or in no orbital, as between the atoms. Most metals' empty p shells aren't projected on, so their neighbours' counts and shares take in part of that weight.", "The d shell of Sc is wide enough to take in part of the neighbours' states, so its weight in the filled states and at the Fermi level can be too high.", "The remaining notes are on the crystal's structure and ground state.", "r²SCAN puts the magnetic metals Cr, Fe and Co too low in energy beside many of their compounds, so one that has been made can seem unstable, most of all where that element is among its competing phases.", "r²SCAN can give a metal moments that are too large, or that the real one lacks, and can choose the wrong order."], "values": {"filled_shells": {"Sc 3d": {"electrons_per_atom": 1.9, "centre_eV": -1.8, "lower_mark_eV": -4.6, "upper_mark_eV": -0.5}, "Fe 3d": {"electrons_per_atom": 6.8, "centre_eV": -2.32, "lower_mark_eV": -3.9, "upper_mark_eV": -0.7}, "Ge 4s": {"electrons_per_atom": 1.4, "centre_eV": -9.4, "lower_mark_eV": -10.2, "upper_mark_eV": -4.5}, "Ge 4p": {"electrons_per_atom": 3.5, "centre_eV": -3.46, "lower_mark_eV": -5.6, "upper_mark_eV": -0.9}}, "states_at_the_fermi_level_per_eV_per_atom": 0.18, "mean_states_per_eV_per_atom_in_ranges_from_the_fermi_level": {"−1.5 to 0 eV": 1.05, "−0.3 to 0 eV": 0.3, "0 to 0.3 eV": 0.44, "0 to 1.5 eV": 0.69}, "shares_at_the_fermi_level_percent": {"Fe 3d": 58, "Sc 3d": 17, "Ge 4p": 6, "Ge 4s": 1, "the rest": 19}, "states_at_the_fermi_level_per_eV_per_atom_of_its_element": {"Sc 3d": 0.091, "Fe 3d": 0.21, "Ge 4s": 0.009, "Ge 4p": 0.061}}, "structure": {"cell": {"a": 5.028, "c": 8.197}, "sites": [["Sc", "4f", "1/3", "2/3", 0.0618], ["Fe", "6h", 0.8273, 0.6546, 0.25], ["Ge", "2a", 0, 0, 0]], "relaxed_in": "r²SCAN", "starting_structure": "a calculated one from the Open Quantum Materials Database"}, "ground_state": {"method": "r²SCAN", "program": "our DFT code", "energy_above_hull_meV_per_atom": 44, "magnetic_order": "antiferromagnetic"}, "notes_on_the_results": {"notes": ["Within 1.5 eV of the Fermi level the density of states, per eV and atom and averaged over about 0.1 eV, is highest (1.70) at −0.65 eV. Within 1.5 eV of the Fermi level it is lowest (0.18) at −0.05 eV."]}, "run_times": {"this_property": ["Our DFT code, r²SCAN single point with density of states (12 atoms, 320 k-points, 1,800-point k-mesh for the density of states, spin-polarised): 73 s on 16 vCPUs (AMD EPYC)."]}}